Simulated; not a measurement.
{"formula": "ScW2Mn9", "space_group": "C2", "property": "orbital make-up of the electronic states", "method": {"name": "r²SCAN, with Löwdin's projections of the states", "program": "our DFT code", "known_error": "In our tests on 61 crystals, our DFT code and VASP agreed within 0.05 eV on a centre and 1 point on a share nine times in ten, but another choice of orbitals often changes a share by 10 to 60% of itself, and typically moves a centre by 0.1 eV, or by 0.3 for an early metal's d and 0.7 for a metal's p."}, "notes": ["Our DFT code projects the states on free atoms' orbitals, made orthogonal by Löwdin's method, and our own script averages over energy, so counts and shares are approximate.", "A shell's centre is the mean energy of the middle 80% of its filled states, over all its element's atoms, and its marks are the means around their 10% and 90% points. Its count includes its share of the bonds, so a formally empty shell has one too.", "Energies are from the Fermi level, and states are counted down to −12 eV, or −17 for Sc 3d and W 5d. A shell may have gaps between its marks, so its centre is a mean and needn't be a level. Weight in a distant band can pull a mark far out, and the centre too.", "Densities of states are of both spins, and are converged to about 5%, except beside narrow peaks and in dips. Those at the Fermi level are averaged over about 0.1 eV, so beside a steep edge they take in its tail.", "The rest of the states lies in shells that aren't named, such as most elements' outer s, or in no orbital, as between the atoms. Most metals' empty p shells aren't projected on, so their neighbours' counts and shares take in part of that weight.", "The d shell of Sc is wide enough to take in part of the neighbours' states, so its weight in the filled states and at the Fermi level can be too high.", "These states are calculated without spin–orbit coupling, which would split W 5d.", "The remaining notes are on the crystal's structure and ground state.", "A non-collinear magnetic order, of which none was calculated, may be lower.", "r²SCAN can give a metal moments that are too large, or that the real one lacks, and can choose the wrong order.", "r²SCAN's large moments on Mn made several metals' volumes over 5% too large in our tests."], "structure": {"cell": {"a": 8.603, "b": 4.955, "c": 8.607, "beta": 109.34}, "sites": [["Sc", "2a", 0, 0, 0], ["W", "4c", 0.1482, 0.977, 0.4417], ["Mn", "2b", 0, 0.4928, 0.5], ["Mn", "4c", 0.0858, 0.4588, 0.2567], ["Mn", "4c", 0.1635, 0.2161, 0.7394], ["Mn", "4c", 0.1657, 0.5165, 0.9968], ["Mn", "4c", 0.1684, 0.73, 0.7359]], "relaxed_in": "r²SCAN", "starting_structure": "a calculated one from the Alexandria database"}, "values": {"filled_shells": {"Sc 3d": {"electrons_per_atom": 2.0, "centre_eV": -1.96, "lower_mark_eV": -4.5, "upper_mark_eV": -0.4}, "W 5d": {"electrons_per_atom": 5.2, "centre_eV": -2.15, "lower_mark_eV": -4.6, "upper_mark_eV": -0.5}, "Mn 3d": {"electrons_per_atom": 5.7, "centre_eV": -3.02, "lower_mark_eV": -4.5, "upper_mark_eV": -0.9}}, "states_at_the_fermi_level_per_eV_per_atom": 0.71, "mean_states_per_eV_per_atom_in_ranges_from_the_fermi_level": {"−1.5 to 0 eV": 0.9, "−0.3 to 0 eV": 0.74, "0 to 0.3 eV": 0.68, "0 to 1.5 eV": 1.13}, "shares_at_the_fermi_level_percent": {"Mn 3d": 59, "W 5d": 20, "Sc 3d": 6, "the rest": 15}, "states_at_the_fermi_level_per_eV_per_atom_of_its_element": {"Sc 3d": 0.5, "W 5d": 0.85, "Mn 3d": 0.56}}, "ground_state": {"method": "r²SCAN", "program": "our DFT code", "energy_above_hull_meV_per_atom": 161, "magnetic_order": "antiferromagnetic"}, "notes_on_the_results": {"notes": ["Within 1.5 eV of the Fermi level the density of states, per eV and atom and averaged over about 0.1 eV, is highest (1.39) at +0.65 eV. Within 1.5 eV of the Fermi level it is lowest (0.63) at +0.10 eV.", "The remaining notes are on the crystal's structure and ground state.", "The crystal's relaxation began in space group R-3m with 12 atoms in the primitive cell, and didn't keep that symmetry."]}, "run_times": {"this_property": ["Our DFT code, r²SCAN single point with density of states (24 atoms, 175 k-points, 832-point k-mesh for the density of states, spin-polarised): 12 min on 16 vCPUs (AMD EPYC)."]}}